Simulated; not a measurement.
{"formula": "Ba2GaSe4", "space_group": "P2_1/c", "property": "the band gap as a Kohn–Sham gap plus an explicit derivative discontinuity", "method": {"name": "the GLLB-SC potential, starting from the crystal as relaxed in r²SCAN+rVV10", "program": "GPAW 26.7.0", "run_in": "GLLB-SC", "in_general": "Kuisma and colleagues' potential (2010) models exact exchange, and jumps when an electron is added. It runs self-consistently on the ground state's structure, in any antiferromagnetic order, without spin–orbit coupling. Against measured gaps (Tran and Blaha's list, 2017), at measured cells, ours err by 0.35 eV without bias for 29 common s–p semiconductors. They average 0.8 eV too high for 19 wide-gap insulators, and 0.9 too low for four copper(I) compounds. GPAW gives the levels and the discontinuity, and our own scripts find the band edges. Any check in JDFTx uses pseudopotentials from an atomic solver of our own, since it can't read GPAW's files."}, "values": {"band_gap_in_GLLB-SC_in_eV": 2.22, "excess_of_the_least_direct_gap_over_the_band_gap_in_GLLB-SC_in_eV": 0}, "structure": {"cell": {"a": 13.229, "b": 6.438, "c": 20.62, "beta": 104.36}, "sites": [["Ba", "4e", 0.0264, 0.2316, 0.1873], ["Ba", "4e", 0.1188, 0.2373, 0.4621], ["Ba", "4e", 0.3534, 0.7437, 0.451], ["Ba", "4e", 0.3929, 0.2353, 0.2839], ["Ga", "4e", 0.1964, 0.6826, 0.6], ["Ga", "4e", 0.3858, 0.1767, 0.5982], ["Se", "4e", 0.0809, 0.7264, 0.1653], ["Se", "4e", 0.1092, 0.7355, 0.4823], ["Se", "4e", 0.1868, 0.049, 0.3255], ["Se", "4e", 0.1879, 0.0795, 0.8248], ["Se", "4e", 0.2289, 0.1893, 0.1261], ["Se", "4e", 0.3727, 0.6953, 0.1161], ["Se", "4e", 0.3844, 0.2461, 0.4852], ["Se", "4e", 0.4571, 0.7354, 0.3214]], "relaxed_in": "r²SCAN+rVV10", "starting_structure": "a calculated one from the Materials Project"}, "notes_on_the_results": {"notes": ["Band gap in GLLB-SC, by GPAW, on the structure that r²SCAN+rVV10 gave: 2.22 eV, direct, at the zone-boundary point k = (0, 0.5, 0). Here k is in the reciprocal axes of the conventional cell.", "The Kohn–Sham levels lie 1.52 eV apart, and the derivative discontinuity raises the empty ones by 0.70 eV.", "Band gap in r²SCAN+rVV10 itself, by our DFT code in the ground state: 1.29 eV, direct, at the zone-boundary point k = (0, 0.5, 0)."]}, "run_times": {"this_calculation": ["GPAW, GLLB-SC ground state and band-edge search (56 atoms, 8 k-points): 9.6 h on 32 vCPUs (AMD EPYC)."]}}